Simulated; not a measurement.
{"material": "amorphous Sr₂Tb₂O₅ on GaN", "family": "amorphous insulators on GaN and silicon carbide", "design": {"channel": "GaN", "host": "Tb", "guest": "Sr", "share": 0.5, "nitrogen": 0}, "what": "one cell of amorphous Sr₂Tb₂O₅", "formula": "Sr22Tb22O55", "method": "Quenched from the melt with the learned potential PET-MAD, which also gave the vibrations, and relaxed with its cell in r²SCAN (our DFT code). The gap with vibrations is from one snapshot, so its difference from the gap at rest is noisy. A gap is at Γ. It passes over one filled level for every 20 anions, and up to as many empty ones that are spread over fewer than ten atoms. The optical permittivity is from r²SCAN in VASP.", "check_against_measurements": {"summary": "Barriers for holes were compared with 18 photoemission values from three groups, mostly of simple oxides on GaN. A change of insulator within one group's values was 0.63 eV off, against 1.03 eV for predicting no change, but among the metal oxides alone it was hardly better than predicting no change. Barriers for electrons failed the same check (1.6 eV off, no better than no change), and oxynitrides, the interface's own dipole and the other properties are unchecked.", "properties": {"barrier for holes": {"bar": "missed, with an error in a change of 0.63 eV, where 0.5 was allowed and predicting no change gives 1.03", "least_change_taken_as_resolved": "0.65 eV"}}, "failed": {"barrier for electrons": "an error in a change of 1.63 eV, against a bar of 0.50 and 1.60 for predicting no change"}}, "known_limit": "Against 12 measured cases on GaN and SiC, ten of this method's conduction edges were within about 0.8 eV, as often high as low. MgO's was about 3 eV too low, and that of an oxide of Al and Ti 1.5 eV too high. So a change in the barrier for electrons between insulators was no better than predicting none. Where our DFT code holds a lanthanide's 4f shell in the core, it uses pslibrary's PAW files with an added f projector. That projector was set by agreement with VASP, so a repeat in VASP isn't wholly independent.", "caveats": ["The learned potential treated Tb as Y. DFT has Tb with its 4f shell in the core, so the edges leave out any 4f levels.", "By our own rule, a cell is partly crystallised if its cations' strongest Bragg peak is over half a perfect crystal's. Glassy ones have 0.15 to 0.4 of it, and some lie between.", "The hybrid's gaps of these glasses can miss those of real films by about 2 eV either way. Silica's is 9.9 eV against a measured 8.9 (Afanas'ev and Stesmans, 2000), and MgO's barriers on GaN are 2.3 eV for holes and 0.1 for electrons, against a measured 1.2 and 2.8 (Supardan and colleagues, 2019)."], "quench_ps": 13.8, "partly_crystallised": false, "density_g_cm3": 5.915, "optical_permittivity_zz": 3.479, "gap_ev": {"r2scan": 2.901, "hse06": 3.836, "dielectric_dependent_pbe0": 4.882, "dielectric_dependent_pbe0_with_vibrations": 4.925}, "cations": {"Sr": {"anions_around": 5.091, "median_bond_angstrom": 2.484}, "Tb": {"anions_around": 5.727, "median_bond_angstrom": 2.278}}, "largest_force_left_ev_angstrom": 0.042, "structure_from_learned_potential": {"lattice_angstrom": [[12.08, 0.0, 0.0], [0.0, 12.08, 0.0], [0.0, 0.0, 12.08]], "sites_fractional": [["O", 0.0022, 0.1089, 0.8201], ["Tb", 0.4483, 0.7346, 0.4966], ["O", 0.5109, 0.5316, 0.92], ["O", 0.9126, 0.1553, 0.0536], ["Sr", 0.8959, 0.4868, 0.9162], ["Tb", 0.2276, 0.9137, 0.5296], ["O", 0.2423, 0.2786, 0.6251], ["Sr", 0.425, 0.7372, 0.9869], ["O", 0.3016, 0.7778, 0.1481], ["O", 0.9816, 0.6372, 0.0073], ["Sr", 0.8847, 0.0146, 0.4954], ["O", 0.0972, 0.589, 0.6349], ["Tb", 0.5746, 0.9932, 0.9718], ["O", 0.3653, 0.8787, 0.4064], ["O", 0.8241, 0.8622, 0.6112], ["Sr", 0.0977, 0.1449, 0.627], ["Sr", 0.5997, 0.6486, 0.7842], ["Sr", 0.3096, 0.2501, 0.446], ["O", 0.3019, 0.5235, 0.0879], ["Sr", 0.1607, 0.424, 0.727], ["O", 0.5245, 0.1649, 0.0253], ["O", 0.4756, 0.2025, 0.5645], ["Tb", 0.8263, 0.3105, 0.1212], ["Sr", 0.4081, 0.9662, 0.2162], ["O", 0.1154, 0.9204, 0.237], ["O", 0.1146, 0.7737, 0.4671], ["O", 0.016, 0.3515, 0.8271], ["O", 0.3493, 0.0121, 0.6276], ["O", 0.6217, 0.6283, 0.5784], ["Tb", 0.4898, 0.0243, 0.5003], ["Tb", 0.8609, 0.0524, 0.9198], ["O", 0.7309, 0.3684, 0.9873], ["Sr", 0.9177, 0.2844, 0.3868], ["O", 0.679, 0.0693, 0.492], ["O", 0.9922, 0.3728, 0.0744], ["O", 0.3278, 0.6359, 0.4014], ["Tb", 0.3551, 0.4426, 0.9403], ["O", 0.5257, 0.8281, 0.8389], ["O", 0.9198, 0.2013, 0.5589], ["Tb", 0.764, 0.5191, 0.5883], ["Sr", 0.1704, 0.6559, 0.0264], ["Sr", 0.419, 0.6048, 0.2242], ["Sr", 0.6634, 0.5112, 0.3294], ["O", 0.8321, 0.7798, 0.1294], ["O", 0.7287, 0.2275, 0.2539], ["O", 0.7401, 0.1299, 0.8077], ["Tb", 0.3779, 0.9206, 0.7886], ["O", 0.0227, 0.7684, 0.7787], ["Sr", 0.5365, 0.2578, 0.1935], ["Tb", 0.2028, 0.7709, 0.3004], ["O", 0.8582, 0.6539, 0.5066], ["O", 0.7448, 0.9142, 0.9208], ["O", 0.0753, 0.9431, 0.6319], ["Tb", 0.1308, 0.1067, 0.2899], ["O", 0.7699, 0.8976, 0.3422], ["O", 0.9526, 0.0986, 0.321], ["O", 0.5013, 0.1021, 0.3321], ["Tb", 0.6462, 0.53, 0.0456], ["Sr", 0.8701, 0.2583, 0.7358], ["O", 0.541, 0.4505, 0.1889], ["O", 0.2448, 0.0638, 0.844], ["O", 0.4966, 0.0641, 0.8073], ["Sr", 0.6665, 0.2534, 0.5601], ["O", 0.2511, 0.5582, 0.8471], ["O", 0.7524, 0.629, 0.9095], ["Tb", 0.1976, 0.6946, 0.7447], ["O", 0.1378, 0.2953, 0.3357], ["Sr", 0.1494, 0.5676, 0.4486], ["Tb", 0.0605, 0.2437, 0.96], ["O", 0.7859, 0.4903, 0.1799], ["Tb", 0.671, 0.7987, 0.2051], ["O", 0.2599, 0.1028, 0.1461], ["O", 0.7268, 0.3944, 0.7122], ["Tb", 0.374, 0.1781, 0.7105], ["Tb", 0.8699, 0.7678, 0.9492], ["O", 0.611, 0.9621, 0.1608], ["Sr", 0.9297, 0.6207, 0.1947], ["O", 0.2043, 0.0799, 0.448], ["Tb", 0.3463, 0.1499, 0.9784], ["O", 0.7573, 0.4013, 0.461], ["O", 0.3233, 0.7781, 0.6416], ["O", 0.4022, 0.9558, 0.0027], ["O", 0.4032, 0.2888, 0.85], ["O", 0.236, 0.8206, 0.8759], ["Sr", 0.6709, 0.9532, 0.7215], ["Sr", 0.2002, 0.9309, 0.0535], ["Tb", 0.9802, 0.7602, 0.6008], ["Sr", 0.6076, 0.2751, 0.8637], ["O", 0.5651, 0.8677, 0.5584], ["Sr", 0.9248, 0.9523, 0.1837], ["Tb", 0.6819, 0.0623, 0.3097], ["O", 0.5702, 0.6872, 0.1086], ["O", 0.2283, 0.2987, 0.0004], ["O", 0.9924, 0.9207, 0.9733], ["Tb", 0.7153, 0.7807, 0.4877], ["Sr", 0.1635, 0.4066, 0.1708], ["O", 0.594, 0.7116, 0.3546], ["Tb", 0.089, 0.9402, 0.8157], ["O", 0.1199, 0.6157, 0.2503]]}, "structure_after_r2scan": {"lattice_angstrom": [[11.9, 0.085, 0.282], [0.085, 12.167, 0.101], [0.282, 0.101, 12.232]], "sites_fractional": [["O", 0.9856, 0.1004, 0.8186], ["Tb", 0.4472, 0.7364, 0.4924], ["O", 0.5262, 0.5071, 0.9201], ["O", 0.918, 0.1485, 0.0593], ["Sr", 0.9184, 0.4855, 0.9198], ["Tb", 0.2242, 0.9169, 0.5312], ["O", 0.2343, 0.273, 0.6207], ["Sr", 0.4424, 0.7567, 0.9894], ["O", 0.3096, 0.7833, 0.1481], ["O", 0.9909, 0.6331, 0.0146], ["Sr", 0.8815, 0.0137, 0.495], ["O", 0.0982, 0.5885, 0.6452], ["Tb", 0.5851, 0.0216, 0.9648], ["O", 0.3685, 0.8819, 0.4049], ["O", 0.8195, 0.8588, 0.6082], ["Sr", 0.0829, 0.1467, 0.6304], ["Sr", 0.6074, 0.6304, 0.7813], ["Sr", 0.2998, 0.2437, 0.4426], ["O", 0.3019, 0.5222, 0.0918], ["Sr", 0.1727, 0.4208, 0.7295], ["O", 0.5208, 0.1834, 0.0237], ["O", 0.474, 0.2044, 0.5551], ["Tb", 0.8299, 0.3079, 0.1188], ["Sr", 0.4119, 0.9738, 0.2129], ["O", 0.1171, 0.9238, 0.2374], ["O", 0.1124, 0.7801, 0.4723], ["O", 0.0202, 0.3367, 0.8196], ["O", 0.3425, 0.0156, 0.6287], ["O", 0.6311, 0.6238, 0.5744], ["Tb", 0.4935, 0.025, 0.4968], ["Tb", 0.856, 0.0454, 0.9342], ["O", 0.7475, 0.3693, 0.9801], ["Sr", 0.9154, 0.2826, 0.3865], ["O", 0.6801, 0.0711, 0.4855], ["O", 0.9986, 0.3629, 0.0656], ["O", 0.3242, 0.6396, 0.4016], ["Tb", 0.3545, 0.4437, 0.9416], ["O", 0.524, 0.8106, 0.8132], ["O", 0.8997, 0.2004, 0.5658], ["Tb", 0.775, 0.5159, 0.5841], ["Sr", 0.1786, 0.6638, 0.036], ["Sr", 0.416, 0.6042, 0.2218], ["Sr", 0.6616, 0.5099, 0.3269], ["O", 0.8327, 0.776, 0.1295], ["O", 0.7233, 0.2372, 0.2587], ["O", 0.7189, 0.1274, 0.8463], ["Tb", 0.3799, 0.915, 0.7819], ["O", 0.016, 0.7682, 0.7895], ["Sr", 0.5314, 0.2605, 0.1964], ["Tb", 0.2058, 0.7765, 0.3034], ["O", 0.8742, 0.6533, 0.5065], ["O", 0.7429, 0.9038, 0.9182], ["O", 0.069, 0.9426, 0.6389], ["Tb", 0.1244, 0.1056, 0.2871], ["O", 0.7702, 0.8938, 0.3377], ["O", 0.9387, 0.0967, 0.3183], ["O", 0.5032, 0.1006, 0.3293], ["Tb", 0.656, 0.5286, 0.0461], ["Sr", 0.8549, 0.2534, 0.7526], ["O", 0.5424, 0.4509, 0.1918], ["O", 0.2221, 0.072, 0.8688], ["O", 0.4875, 0.0624, 0.8035], ["Sr", 0.6691, 0.2561, 0.5497], ["O", 0.252, 0.5585, 0.8508], ["O", 0.7621, 0.6221, 0.9061], ["Tb", 0.1954, 0.6947, 0.7514], ["O", 0.1277, 0.2914, 0.3324], ["Sr", 0.1358, 0.5779, 0.4529], ["Tb", 0.0667, 0.2295, 0.9538], ["O", 0.791, 0.4871, 0.1755], ["Tb", 0.6689, 0.804, 0.2026], ["O", 0.2622, 0.1065, 0.1471], ["O", 0.7157, 0.3881, 0.7027], ["Tb", 0.3742, 0.1804, 0.7039], ["Tb", 0.8749, 0.7621, 0.9478], ["O", 0.6228, 0.9746, 0.1534], ["Sr", 0.9288, 0.6213, 0.1995], ["O", 0.1887, 0.0796, 0.4473], ["Tb", 0.3454, 0.1565, 0.9746], ["O", 0.7649, 0.4079, 0.4544], ["O", 0.3171, 0.7822, 0.6402], ["O", 0.4133, 0.9601, 0.0], ["O", 0.3961, 0.2949, 0.8376], ["O", 0.2375, 0.8224, 0.8787], ["Sr", 0.6689, 0.9374, 0.7245], ["Sr", 0.206, 0.9372, 0.0518], ["Tb", 0.9796, 0.764, 0.6097], ["Sr", 0.6026, 0.3026, 0.8665], ["O", 0.5665, 0.8661, 0.5537], ["Sr", 0.9267, 0.9431, 0.1869], ["Tb", 0.6906, 0.0664, 0.3044], ["O", 0.5756, 0.6867, 0.108], ["O", 0.2295, 0.3021, 0.0006], ["O", 0.9921, 0.9166, 0.9805], ["Tb", 0.72, 0.7758, 0.4827], ["Sr", 0.1591, 0.4007, 0.1654], ["O", 0.5964, 0.7104, 0.3537], ["Tb", 0.0867, 0.9402, 0.821], ["O", 0.1192, 0.6284, 0.254]]}, "run_times": ["r²SCAN and HSE06 on the channel's crystal in our DFT code (4 atoms): 11 s on 16 vCPUs (Intel Xeon).", "melt, quench and vibrations of the glass with PET-MAD, 6 runs (99 atoms): 619 to 832 s each on 4 vCPUs (Intel Xeon).", "r²SCAN relaxation of the glass in our DFT code, 6 runs (99 atoms): 246 to 941 s each on 16 vCPUs (Intel Xeon).", "levels of the glass in our DFT code, once with HSE06 and twice with dielectric-dependent PBE0, 6 runs (99 atoms): 425 to 1,172 s each on 16 vCPUs (Intel Xeon).", "melt and quench of the insulator on the channel with PET-MAD, 10 runs (276 atoms): 856 to 1,496 s each on 16 vCPUs (AMD EPYC, Intel Xeon).", "r²SCAN relaxation of the stack in our DFT code, 10 runs (366 atoms): 678 to 2,124 s each on 16 vCPUs (Intel Xeon)."]}